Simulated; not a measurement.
{"formula": "C12H19N5O2", "space_group": "P-1", "property": "relaxed structure and formation energy", "method": {"name": "r²SCAN+rVV10", "program": "dft", "known_error": "On molecular and organic crystals with hydrogen in our tests, none with a Hubbard U, it put 14 formation energies 0.1 eV per atom below their measured enthalpies, and made volumes 5% too small, on average. Its competing phases and elements may have used any of our builds. Put on one zero, their energies agreed within 0.13 meV per atom in nine of ten, but about one magnetic run in fifty ended in another state."}, "notes": ["The hull is built from a list of measured and predicted phases of these elements, in the same method. Most of those were relaxed by a learned potential and then loosely by DFT, which in a few left the potential's cell as it was.", "The formation energy leaves out zero-point energy, which matters with so much hydrogen, and in our tests those of compounds rich in N–H bonds lay 0.06 to 0.19 eV per atom below their measured enthalpies.", "The cohesive energy is relative to free atoms, and not to free molecules.", "An organic compound can lie far above the hull and still keep, since its bonds change only over high barriers.", "The groups are judged by their atoms' distances, and leave out bonds to metals.", "A label such as C1 counts that element's sites, in the structure's order.", "The formation energy is relative to graphite, H₂ molecules, O₂ molecules and N₂ molecules.", "Our list of phases has no other structure of this formula, so none was compared.", "In a crystal of molecules, the gap in r²SCAN+rVV10 was typically 35 to 45% narrower than by G₀W₀ in our tests."], "structure": {"cell": {"a": 7.691, "b": 9.332, "c": 9.577, "alpha": 102.98, "beta": 110.28, "gamma": 102.93}, "sites": [["C", "2i", 0.0313, 0.3401, 0.0426], ["C", "2i", 0.0527, 0.2001, 0.0927], ["C", "2i", 0.0912, 0.9927, 0.7225], ["C", "2i", 0.0946, 0.1074, 0.3126], ["C", "2i", 0.102, 0.1433, 0.7017], ["C", "2i", 0.2497, 0.5104, 0.2937], ["C", "2i", 0.2604, 0.7975, 0.7343], ["C", "2i", 0.2649, 0.0676, 0.3906], ["C", "2i", 0.2864, 0.3768, 0.3511], ["C", "2i", 0.2869, 0.4123, 0.7641], ["C", "2i", 0.4411, 0.2375, 0.8786], ["C", "2i", 0.4495, 0.0755, 0.8262], ["H", "2i", 0.0002, 0.315, 0.9178], ["H", "2i", 0.0875, 0.8952, 0.9695], ["H", "2i", 0.0903, 0.6283, 0.9392], ["H", "2i", 0.1272, 0.5397, 0.3128], ["H", "2i", 0.1539, 0.7333, 0.6126], ["H", "2i", 0.1619, 0.1602, 0.059], ["H", "2i", 0.1901, 0.4154, 0.6514], ["H", "2i", 0.2259, 0.7353, 0.8101], ["H", "2i", 0.2368, 0.4604, 0.8531], ["H", "2i", 0.3186, 0.4062, 0.4763], ["H", "2i", 0.3491, 0.8958, 0.469], ["H", "2i", 0.3802, 0.6142, 0.3551], ["H", "2i", 0.4062, 0.8026, 0.7409], ["H", "2i", 0.4373, 0.4836, 0.7975], ["H", "2i", 0.4158, 0.3571, 0.3372], ["H", "2i", 0.4198, 0.2607, 0.9886], ["H", "2i", 0.4214, 0.6775, 0.0997], ["H", "2i", 0.4398, 0.9433, 0.0776], ["H", "2i", 0.4924, 0.0613, 0.7275], ["O", "2i", 0.2065, 0.4701, 0.1292], ["O", "2i", 0.4399, 0.1498, 0.4335], ["N", "2i", 0.0531, 0.8188, 0.3631], ["N", "2i", 0.112, 0.2386, 0.2626], ["N", "2i", 0.2291, 0.9284, 0.4165], ["N", "2i", 0.2606, 0.9581, 0.7805], ["N", "2i", 0.2834, 0.2539, 0.7521]], "relaxed_in": "r²SCAN+rVV10", "before_relaxation": {"source": "a measured one from the Crystallography Open Database", "space_group": "P-1", "cell": {"a": 7.908, "b": 9.389, "c": 10.121, "alpha": 101.19, "beta": 112.84, "gamma": 102.97}, "sites": [["C", "2i", 0.0435, 0.339, 0.0485], ["C", "2i", 0.0676, 0.202, 0.1025], ["C", "2i", 0.0877, 0.9899, 0.7207], ["C", "2i", 0.0936, 0.1066, 0.3108], ["C", "2i", 0.0976, 0.1407, 0.6991], ["C", "2i", 0.2403, 0.508, 0.2908], ["C", "2i", 0.256, 0.7973, 0.7328], ["C", "2i", 0.2642, 0.066, 0.3863], ["C", "2i", 0.277, 0.3782, 0.353], ["C", "2i", 0.2823, 0.4074, 0.7575], ["C", "2i", 0.4362, 0.2314, 0.8691], ["C", "2i", 0.4429, 0.0719, 0.8215], ["H", "2i", 0.023, 0.322, 0.945], ["H", "2i", 0.046, 0.888, 0.952], ["H", "2i", 0.075, 0.642, 0.945], ["H", "2i", 0.126, 0.53, 0.296], ["H", "2i", 0.164, 0.743, 0.637], ["H", "2i", 0.169, 0.172, 0.086], ["H", "2i", 0.195, 0.413, 0.657], ["H", "2i", 0.239, 0.744, 0.799], ["H", "2i", 0.244, 0.452, 0.837], ["H", "2i", 0.293, 0.405, 0.456], ["H", "2i", 0.328, 0.896, 0.455], ["H", "2i", 0.355, 0.607, 0.34], ["H", "2i", 0.381, 0.799, 0.742], ["H", "2i", 0.407, 0.471, 0.784], ["H", "2i", 0.415, 0.371, 0.357], ["H", "2i", 0.425, 0.255, 0.963], ["H", "2i", 0.447, 0.699, 0.112], ["H", "2i", 0.458, 0.944, 0.097], ["H", "2i", 0.476, 0.056, 0.737], ["O", "2i", 0.2105, 0.4717, 0.1383], ["O", "2i", 0.4356, 0.1466, 0.4266], ["N", "2i", 0.0551, 0.8202, 0.364], ["N", "2i", 0.1084, 0.2382, 0.2609], ["N", "2i", 0.2309, 0.9286, 0.4132], ["N", "2i", 0.2567, 0.9557, 0.777], ["N", "2i", 0.2779, 0.2493, 0.7466]]}}, "values": {"formation_energy_eV_per_atom": -0.15, "energy_above_hull_meV_per_atom": 214, "cohesive_energy_eV_per_atom": 4.53, "band_gap_eV": 2.67, "gap_is_direct": false, "least_direct_gap_eV": 2.71, "density_g_per_cm3": 1.49, "volume_Å3_per_atom": 7.8, "magnetic_order": "none", "covalent_groups_of_non_metals_per_formula_unit": {"C12H19N5O2": 1}, "dimensions_of_bonding": 0, "is_polar": false, "nearest_neighbours_Å": {"H–N": 1.03, "C–H": 1.09, "C–O": 1.26, "C–N": 1.31}, "neighbours": {"C1 and C6": "2 H at 1.09 to 1.10 Å (108° apart), 1 O at 1.42 to 1.43 Å and 1 C at 1.51 Å (O–C–C 110 to 111°)", "C2, C9, C11 and C12": "2 H at 1.09 to 1.11 Å (107 to 108° apart), 1 N at 1.45 to 1.46 Å and 1 C at 1.50 to 1.51 Å (N–C–C 108 to 111°)", "C3 and C4": "1 N at 1.37 to 1.41 Å and 2 C at 1.40 to 1.45 Å", "C5": "2 N at 1.31 and 1.38 Å and 1 C at 1.45 Å", "C7 and C10": "3 H at 1.09 to 1.10 Å and 1 N at 1.45 to 1.46 Å", "C8": "1 O at 1.26 Å, 1 N at 1.36 Å and 1 C at 1.44 Å", "H1, H2, H3, H4, H5, H6, H7, H8, H9, H10, H12, H13, H14, H15, H16, H17, H18 and H19": "1 C at 1.09 to 1.11 Å", "H11": "1 N at 1.03 Å, facing 1 O at 1.77 Å (N–H···O 177°)", "O1": "2 C at 1.42 and 1.43 Å (109° apart)", "O2": "1 C at 1.26 Å", "N1": "1 C at 1.31 Å and 1 N at 1.34 Å (C–N–N 117°)", "N2, N4 and N5": "3 C at 1.37 to 1.46 Å", "N3": "1 H at 1.03 Å, 1 N at 1.34 Å and 1 C at 1.36 Å (N–N–C 127°)"}, "lowest_mixture_of_other_formulas": [{"formula": "NH3·H2O", "space_group": "Pbca", "share_of_atoms": 0.368, "formation_energy_eV_per_atom": -0.675}, {"formula": "NH3", "space_group": "P2_13", "share_of_atoms": 0.316, "formation_energy_eV_per_atom": -0.365, "structure_is_from": "the Materials Project"}, {"formula": "C", "share_of_atoms": 0.316}], "energy_above_that_mixture_meV_per_atom": 214}, "measured": ["Measured at an unlisted temperature: a = 7.908 Å, b = 9.389 Å, c = 10.121 Å, α = 101.19°, β = 112.84° and γ = 102.97° (Journal of Organic Chemistry, 2009; COD 4024677). The relaxed volume is 7.5% smaller. In the measured cell, the relaxed fractional coordinates put every atom but H within 0.12 Å of its measured place, and every H within 0.29 Å. A measured place of H is often rough, above all where it was found with X-rays, which hardly see H and put it too near the atom that it is bonded to."], "notes_on_the_results": {"notes": ["DFT reaches this structure both by itself and after a learned potential has taken the relaxation's first steps. No distortion of lower symmetry was looked for, except any that an order of spins or orbitals brings, so the crystal may be unstable against one.", "Its volume ends 7% smaller than in the measured structure from which it began. The calculation leaves out thermal and zero-point expansion.", "The strongest bonds, judged by their lengths, form separate C₁₂H₁₉O₂N₅ groups, and the shortest contact between those is H–O at 1.77 Å. Between atoms other than H it is O–N at 2.80 Å.", "No moments survive from a start with parallel spins.", "The band gap is indirect, from a point near k = (−0.44, 0.44, 0.08) to the zone-boundary point k = (0.5, 0, −0.5). The least direct gap lies at a point near k = (−0.46, 0.3, 0.37). Here k is in the reciprocal axes of the conventional cell."]}, "run_times": {"relaxation_and_ground_state": ["The learned potential PET-MAD, first guess at the structure, which DFT may not use (76 atoms): 75 s on 4 vCPUs (AMD EPYC).", "r²SCAN+rVV10 single point, 2 runs (76 atoms, 18 k-points, spin-polarised): 16 to 25 s each on 16 vCPUs.", "r²SCAN+rVV10 relaxation, 5 runs (76 atoms): from 11 s (18 k-points, 2 steps) to 35 s (18 k-points, 14 steps) on 16 vCPUs (AMD EPYC), summing to 1.9 min.", "r²SCAN+rVV10 single point with band energies, 2 runs (76 atoms, 18 k-points): 24 s (bands at 75 k-points) and 25 s (bands at 78 k-points) on 16 vCPUs (AMD EPYC).", "Together these used 59 vCPU-minutes."]}}